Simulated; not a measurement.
{"material": "amorphous Ge₃₄As₅Te₆₁", "family": "chalcogenide glasses", "design": {"Ge": 34, "As": 5, "Sb": 0, "Si": 0, "Ga": 0, "chalcogens": {"Te": 100}}, "nominal_atomic_percent": {"Ge": 34, "As": 5, "Te": 61.0}, "method": "A learned potential (a NEP fitted to r²SCAN-D3) cooled 16 melts of about 400 atoms from 1400 K at 0.5 K/ps in LAMMPS. The melts were cooled under 0.1 GPa, which was then released. The densities and neighbours are the potential's, at 300 K, over the 16 that stayed amorphous. The mean coordination counts an atom's neighbours, which lie within 1.18 times the sum of the covalent radii. The neighbours are counted in the same way. The rest are means over small cells, which the potential quenched faster. r²SCAN-D3 in the DFT code relaxed the atoms without spin, in a cell whose volume the potential had set, and HSE06 was run on the result. A gap lies between a cell's highest filled and lowest empty levels at Γ. The gap without tail states leaves about four orbitals per hundred atoms out of each band. The formation energy is from the elements' crystals, with no correction. The quench is many orders of magnitude faster than any real melt's, and the glass has no hydrogen or pores, so a deposited film may be denser or lighter. This composition may crystallise or unmix when it is really melted. In tests r²SCAN-D3 lowered the potential's resting cells by 20 to 75 meV/atom, so the potential's structures are approximate.", "check_against_measurements": {"summary": "This method's density was compared with 44 bulk chalcogenide glasses. It was 5% low on average and 12% low at worst, and a change between any two was off by 4.4% (root mean square). Between like glasses of one series it did no better than keeping the volume of an atom constant. The error follows the composition, for a reason that is unchecked. Ge–As–Se glasses with at most 25% Ge and at least 60% Se were 6 to 10% too light and GeS₂ 12%, while selenides with 33 to 40% Ge were within 2%, glasses with Ga within about 3%, and tellurides 0 to 5% too light. The number density is the same quantity over the known mean mass, so it has the same errors. No deposited film was compared, and nor was any gap, formation energy or coordination number.", "properties": {"density": {"bar": "met", "least_change_taken_as_resolved": "13%"}, "number density": {"bar": "met", "least_change_taken_as_resolved": "13%"}}}, "density_g_per_cm3": {"mean": 5.282, "standard_error": 0.012}, "atoms_per_nm3": {"mean": 29.931, "standard_error": 0.07}, "mean_coordination": {"mean": 2.826, "standard_error": 0.008}, "formation_energy_ev_per_atom": {"mean": 0.058, "standard_error": 0.003}, "r2scan_gap_ev": {"mean": 0.471, "standard_error": 0.035}, "r2scan_gap_without_tail_states_ev": {"mean": 0.9, "standard_error": 0.008}, "hse06_gap_ev": {"mean": 0.695, "standard_error": 0.049}, "hse06_gap_without_tail_states_ev": {"mean": 1.211, "standard_error": 0.01}, "each_glass_density_g_per_cm3": [5.305, 5.32, 5.257, 5.23, 5.245, 5.213, 5.303, 5.187, 5.311, 5.327, 5.238, 5.299, 5.364, 5.284, 5.29, 5.341], "neighbours": {"As": {"As": {"number": 0.263, "distance_angstrom": 2.519}, "Ge": {"number": 1.106, "distance_angstrom": 2.504}, "Te": {"number": 1.666, "distance_angstrom": 2.666}}, "Ge": {"As": {"number": 0.163, "distance_angstrom": 2.504}, "Ge": {"number": 0.35, "distance_angstrom": 2.559}, "Te": {"number": 3.271, "distance_angstrom": 2.702}}, "Te": {"As": {"number": 0.137, "distance_angstrom": 2.666}, "Ge": {"number": 1.823, "distance_angstrom": 2.702}, "Te": {"number": 0.315, "distance_angstrom": 2.893}}}, "small_cells": {"asked": 6, "relaxed": 6, "with_hse06": 6, "whose_relaxation_ended_early": 0, "with_crystalline_order": 0}, "run_times": ["a learned potential's quench at 0.5 K/ps in LAMMPS, 4 melts to a run, 4 runs (400 atoms): 5,965 to 6,029 s each on 4 vCPUs (AMD EPYC).", "a learned potential's quench of 6 small cells in LAMMPS (80 atoms): 280 s on 4 vCPUs (AMD EPYC).", "r²SCAN-D3 relaxation, 6 runs (79 to 80 atoms): 212 to 357 s each on 16 vCPUs (AMD EPYC, Intel Xeon).", "r²SCAN-D3 single point, 6 runs (79 to 80 atoms): 10 to 18 s each on 16 vCPUs (AMD EPYC).", "HSE06 single point, 6 runs (79 to 80 atoms): 38 to 54 s each on 16 vCPUs (AMD EPYC, Intel Xeon)."]}